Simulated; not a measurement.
{"formula": "Ta6Mo5Pt", "space_group": "Immm", "property": "Bader charges", "method": {"name": "r²SCAN, with Bader's analysis of the density", "program": "our DFT code", "known_error": "In our tests on over 100 crystals, our DFT code's and VASP's mean charges of an element differed by 0.01 e in the median, and by about 0.3 e at most, in perchlorates, where our DFT code's match a calculation with all the electrons."}, "notes": ["Sites are numbered by element in the order of the structure's list, and are given only where an element's atoms differ by 0.05 e or more.", "A Bader charge is not an oxidation state: in a salt it's usually smaller, and in an alloy it also counts how the atoms share the space.", "Our own script averages the atoms' charges, and gives any maximum of the density on a bond between two like atoms of a non-metal or metalloid to those atoms.", "Electrons between the atoms, as in an electride, count as an atom's unless the density has a maximum there.", "The values leave out spin–orbit coupling."], "structure": {"cell": {"a": 4.549, "b": 6.421, "c": 13.636}, "sites": [["Ta", "4g", 0, 0.2422, 0], ["Ta", "8l", 0, 0.254, 0.3308], ["Mo", "2b", 0, 0.5, 0.5], ["Mo", "4i", 0, 0, 0.1672], ["Mo", "4j", 0.5, 0, 0.3371], ["Pt", "2c", 0.5, 0.5, 0]], "relaxed_in": "r²SCAN", "starting_structure": "a calculated one from the Alexandria database"}, "values": {"mean_charges_e": {"Ta": 0.75, "Mo": -0.53, "Pt": -1.84}, "charges_of_unlike_sites_e": {"Ta1": 0.81, "Ta2": 0.72}, "mean_basin_volumes_Å3": {"Ta": 15.0, "Mo": 17.5, "Pt": 21.8}}, "ground_state": {"method": "r²SCAN", "program": "our DFT code", "energy_above_hull_meV_per_atom": 0, "magnetic_order": "none"}, "run_times": {"this_property": ["Our DFT code, r²SCAN single point with Bader charges (12 atoms, 480 k-points): 26 s on 16 vCPUs (AMD EPYC)."]}}